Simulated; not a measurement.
{"formula": "CsCdBr3", "space_group": "P6_3/mmc", "property": "point defect", "of": {"defect": "interstitial Br"}, "method": {"name": "DD-RSH-CAM supercell at one k-point, with the atoms held where r²SCAN+rVV10 left them after a search in PBEsol, and corrected for its size", "program": "VASP 6.6.1, with our DFT code for the band gap and the permittivities, and pydefect 0.10.1 for the correction"}, "notes": ["Charges from +1 to −1 were calculated, in a supercell of 50 atoms whose images lie 10.1 Å apart. There, at one mean-value k-point, away from Γ, VASP relaxed nine defect structures with PBEsol, and then, with r²SCAN+rVV10, the best at each charge that the defect held. A relaxation stops, often at its first step in the second functional, once it is predicted to gain under 4 meV more in the first or 8 meV in the second, and that gain is counted. One that runs out of steps may have up to 50 meV left. The size correction (after Kumagai and Oba) uses a static permittivity of 6.8 to 10.9 by axis.", "Each charge's spin was chosen at a k-point that splits degenerate levels, and in PBEsol unless another came close there, so a higher one may be the true one. Only its likeliest places were calculated, so a lower one may have been missed. Only the nearest neighbours are listed, so longer bonds may be left out.", "The remaining notes are on the crystal's structure and ground state.", "The gap of a halide in r²SCAN+rVV10 is typically 25 to 35% too narrow, by our tests."], "caution": "Some of these results are doubtful; see the notes after them.", "structure": {"cell": {"a": 7.637, "c": 6.656}, "sites": [["Cs", "2c", "1/3", "2/3", 0.25], ["Cd", "2a", 0, 0, 0], ["Br", "6h", 0.8321, 0.6642, 0.25]], "relaxed_in": "r²SCAN+rVV10", "starting_structure": "a measured one from the Crystallography Open Database"}, "values": {"host_band_gap_eV": 5.73, "stable_charges": [1, 0, -1], "transition_levels": [{"charges": "+1/0", "above_valence_band_eV": 2.25, "below_conduction_band_eV": 3.48}, {"charges": "0/-1", "above_valence_band_eV": 2.51, "below_conduction_band_eV": 3.22}]}, "ground_state": {"method": "r²SCAN+rVV10", "program": "our DFT code", "energy_above_hull_meV_per_atom": 0, "magnetic_order": "none"}, "notes_on_the_results": {"notes": ["VASP then ran DD-RSH-CAM on three of the defect's structures and on the perfect cell, with the atoms held. Those are the states that were stable in r²SCAN or might become so, and the hybrid hasn't tested any other charge. The valence-band top is the perfect cell's highest level, moved by r²SCAN's step from its k-point to the true top, and the gap of 5.7 eV is DD-RSH-CAM's by our DFT code. DD-RSH-CAM's share of exact exchange falls from 100% at short range to 30% at long range, which is the inverse of the crystal's electronic permittivity, and is half way between at 0.4 Å.", "As the Fermi level rises through the gap, the defect's charge goes from +1 to 0, then −1. (+1/0) lies 2.25 eV above the valence-band top and 3.48 eV below the conduction-band bottom. (0/−1) lies 2.51 eV above the valence-band top and 3.22 eV below the conduction-band bottom.", "Counting from the valence-band top, the study from r²SCAN+rVV10's energies, in HSE06's gap of 4.1 eV, has (+1/0) at 1.29 eV; (0/−1) at 1.83 eV. That puts (+1/0) 2.83 eV and (0/−1) 2.29 eV below HSE06's conduction-band bottom.", "At a charge of −1, it has 2 Cd at 2.68 to 2.82 Å and 2 Cs at 3.35 Å, and one Cd atom has moved 1.3 Å towards it. At a charge of 0, with one unpaired electron and 83% of the atoms' spin on two Br, it has 1 Cd at 2.67 Å, 2 Br at 2.86 to 3.09 Å and 2 Cs at 3.47 Å, and one Br atom has moved 1.1 Å away from it. At a charge of +1, it has 2 Br at 2.51 Å.", "At a charge of +1, DD-RSH-CAM leaves a force of 0.8 eV/Å, net of any in the perfect cell, on an atom, so that state might gain up to some tenths of an eV by relaxing.", "The remaining notes are on the crystal's structure and ground state.", "The crystal's relaxation began in space group P6_3mc with 10 atoms in the primitive cell, and ended within 0.03 Å of the higher symmetry of space group P6_3/mmc."], "on_the_method": {"known_error": "This sort of defect wasn't checked systematically, but donors' levels deeper than 0.1 eV were 0.4 eV from measured ones on average, and anion vacancies' 0.2 eV."}}, "run_times": {"this_property": ["Our DFT code, r²SCAN DFPT permittivity and Born charges with their ground state (10 atoms, 36 k-points, further k-points of its own for the field's response): 31 s on 4 vCPUs (AMD EPYC).", "Our DFT code, RPA@r²SCAN dielectric matrix at one q-point with its ground state (10 atoms, 2 k-points, 1,402 empty bands, 150 eV screening cutoff): 37 s on 16 vCPUs (AMD EPYC).", "Our DFT code, DD-RSH-CAM single point (10 atoms, 3×3×3 k-mesh): 25 s on 16 vCPUs (AMD EPYC).", "Our DFT code, DD-RSH-CAM's screened stand-in single point with band energies (10 atoms, 3×3×3 k-mesh, bands at 1 k-point): 77 s on 16 vCPUs (Intel Xeon).", "Our DFT code, r²SCAN single point, 2 runs (10 atoms): 8 s (36 k-points) and 14 s (150 k-points) on 4 vCPUs (AMD EPYC).", "Our DFT code, r²SCAN single point with band energies, 2 runs (10 atoms, 36 k-points): 10 s (bands at 8 k-points) and 17 s (bands at 40 k-points) on 4 vCPUs (AMD EPYC).", "Our DFT code, HSE06 single point with band energies (10 atoms, 3×3×3 k-mesh, bands at 1 k-point): 64 s on 16 vCPUs (Intel Xeon).", "Our DFT code, r²SCAN single point with band energies (10 atoms, 80 k-points, bands at 4 k-points): 14 s on 4 vCPUs (Intel Xeon 6975P-C).", "Our DFT code, r²SCAN DFPT Γ-point phonons, permittivity and Born charges with their ground state (10 atoms, 36 k-points, further k-points of its own for the field's response): 2.8 min on 4 vCPUs (Intel Xeon Platinum 8175M).", "pydefect, finite-size charge corrections, 11 runs: 2 to 4 s each on 4 vCPUs (AMD EPYC), summing to 28 s.", "Its runs, timed or not, include those on the perfect crystal, and the semilocal search for the defect's structures."]}}